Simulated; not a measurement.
{"formula": "CoRh2O4", "space_group": "Fd-3m", "property": "altermagnetism and spin splitting", "method": {"name": "r²SCAN+U (U = 2.3 eV on Co)", "program": "dft", "known_error": "Its classing of a given order agreed with a second analysis for all 137 antiferromagnets in our tests, so it is as sure as the calculated order and structure."}, "notes": ["The remaining notes are on the crystal's structure and ground state.", "In our tests on oxides, the gap in r²SCAN with a U missed measured ones by 0.5 eV on average, and was about as often too wide as too narrow.", "r²SCAN+U can choose the wrong magnetic order, or give one to a crystal that really has none."], "values": {"is_altermagnet": false, "largest_spin_moment_within_a_sphere_μB": 2.48}, "measured": ["Measured: ordered moment 3.11 μB (cubic spinel, for Co, 4 K, neutron powder diffraction)."], "structure": {"origin_choice": 2, "cell": {"a": 8.528}, "sites": [["Co", "8a", 0.125, 0.125, 0.125], ["Rh", "16d", 0.5, 0.5, 0.5], ["O", "32e", 0.26, 0.26, 0.26]], "relaxed_in": "r²SCAN+U (U = 2.3 eV on Co)", "starting_structure": "a calculated one from the Materials Project"}, "ground_state": {"method": "r²SCAN+U", "program": "dft", "energy_above_hull_meV_per_atom": 0, "magnetic_order": "antiferromagnetic"}, "notes_on_the_results": {"notes": ["In the calculated order, spins are opposed in all of the Co–Co pairs at 3.69 Å. The real crystal's pattern can be another.", "It isn't an altermagnet, since an inversion takes one spin's atoms to the other's, which makes the two spins' bands the same at every k-point. None of the orders that were searched is one."]}}